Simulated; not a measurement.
{"material": "amorphous Al₀.₅Si₀.₅O₁.₂₇N₀.₃₂ on InAlAs₂", "family": "amorphous insulators on silicon, germanium and other cubic channels", "design": {"channel": "InAlAs2", "host": "Al", "guest": "Si", "share": 0.5, "nitrogen": 0.2}, "what": "one periodic stack of amorphous Al₀.₅Si₀.₅O₁.₂₇N₀.₃₂ and InAlAs₂(001), with two interfaces", "formula": "Al57In24As40N23O93Si33", "method": "A stack is periodic, with two abrupt interfaces on InAlAs₂(001), and has no native oxide, interlayer, hydrogen or fixed charge. Both of the channel's faces end in Al and In. The insulator has just enough extra anions to take the electrons of the faces' cut bonds. The channel is an unstrained, ordered cell of eight atoms, and not a random alloy. The insulator was melted and quenched between the faces by the learned potential PET-MAD, with every mass set to 25 u, under restraints that keep the channel whole, its back bonds free of anions, the anions apart and the film unpolarised. Then r²SCAN relaxed it for up to about eight steps at one k-point, with the channel's inner planes held, and lined up the two sides by the potentials at their atoms. The insulator's edges are medians over 6 cells of the glass alone, which PET-MAD quenched and r²SCAN relaxed. They are from PBE0 with 1/ε∞ of exact exchange, in one snapshot of PET-MAD's zero-point and 300 K vibrations. The channel's edges are HSE06's at r²SCAN's lattice, with the valence edge raised as spin–orbit coupling raises r²SCAN's. The code is our DFT code, but for the channel's lattice and spin–orbit shift and the glass's ε∞, which are VASP's.", "check_against_measurements": {"summary": "This method failed its check, against internal photoemission from one group on 12 channels and photoemission from seven groups on silicon. Between channels, a change in the insulator's conduction edge over the channel's valence edge was 0.68 eV off (root mean square), where 0.5 was allowed and predicting no change gives 0.70. A change of insulator was 0.69 eV off for electrons, against 0.64, and 0.87 for holes, against 0.92. Without silica, both were about twice as far off as predicting no change. Against internal photoemission, the conduction edges of insulators other than silica lay 0.5 eV too low on silicon, on average, and 0.5 eV too high on germanium. Barriers for holes were 0.7 eV too high on average, and Al₂O₃'s and HfO₂'s on silicon 0.9 to 2.3 eV too high. Nine of the alloy channels weren't compared, SiGe among them. The channel's gap, which the barrier for electrons subtracts, is unchecked, as are the density, the permittivity and the bonds.", "properties": {}}, "caveats": ["The potential feels no long-range field, and it sets where the ions near the interface end up, and so the interface's dipole. Melting eight pairs again in r²SCAN moved their mean barriers by up to 0.7 eV, and the standard errors leave that out.", "A stack has a gap if r²SCAN gives it over 0.3 eV at its one k-point. The others are averaged in, and the mean is unsound if they are the majority.", "By our own rule, a cell is partly crystallised if its cations' strongest Bragg peak is over half a perfect crystal's. Glassy ones have 0.15 to 0.4 of it, and some lie between.", "The hybrid's gaps of these glasses can miss those of real films by about 2 eV either way. Silica's is 9.9 eV against a measured 8.9 (Afanas'ev and Stesmans, 2000)."], "against_photoemission": "This very pair wasn't compared. In the check's Al₂O₃ on InAlAs₂, the insulator's conduction edge over the channel's valence edge is 0.50 eV below one group's measured value, and the barrier for holes is 1.56 eV above what follows from that group's gap of the insulator. Nitrogen moves the valence edge, and this design may miss by another amount.", "this_stack": {"electron_barrier_ev": 3.204, "hole_barrier_ev": 2.333, "r2scan_gap_at_one_k_point_ev": 1.101}, "mean_of_all_stacks": {"electron_barrier_ev": 2.315, "hole_barrier_ev": 3.218, "percent_with_a_gap": 100.0}, "partly_crystallised": false, "strongest_bragg_peak_of_the_cations": 0.169, "mean_atom_of_the_channel_faces": {"bonds_to_insulator_anions": 2.062, "bonds_to_insulator_cations": 0.438, "bonds_along_the_face": 0.0, "share_with_under_four_bonds": 0.062}, "largest_force_left_ev_angstrom": 0.067, "quench_ps": 13.8, "structure_from_learned_potential": {"lattice_angstrom": [[11.771, 0.0, 0.0], [0.0, 11.771, 0.0], [0.0, 0.0, 32.858]], "sites_fractional": [["Al", 0.9865, 0.0066, 0.4456], ["In", 0.3138, 0.2802, 0.4457], ["Al", 0.987, 0.4337, 0.4575], ["In", 0.2817, 0.7916, 0.4414], ["Al", 0.4971, 0.0061, 0.4528], ["In", 0.7352, 0.2606, 0.4394], ["Al", 0.5199, 0.561, 0.4544], ["In", 0.7807, 0.7635, 0.4362], ["As", 0.1343, 0.3727, 0.4075], ["As", 0.401, 0.1253, 0.4002], ["As", 0.1105, 0.8821, 0.403], ["As", 0.3973, 0.642, 0.4013], ["As", 0.5941, 0.395, 0.4059], ["As", 0.8884, 0.1403, 0.4008], ["As", 0.621, 0.8888, 0.4053], ["As", 0.9021, 0.6127, 0.4011], ["Al", 0.011, 0.2568, 0.3577], ["In", 0.2512, 0.0046, 0.3584], ["Al", 0.0005, 0.7497, 0.3579], ["In", 0.2568, 0.5088, 0.3591], ["Al", 0.5041, 0.2574, 0.3571], ["In", 0.755, 0.0059, 0.3576], ["Al", 0.511, 0.762, 0.3574], ["In", 0.7495, 0.5038, 0.3589], ["As", 0.1142, 0.125, 0.3135], ["As", 0.3858, 0.375, 0.3135], ["As", 0.1142, 0.625, 0.3135], ["As", 0.3858, 0.875, 0.3135], ["As", 0.6142, 0.125, 0.3135], ["As", 0.8858, 0.375, 0.3135], ["As", 0.6142, 0.625, 0.3135], ["As", 0.8858, 0.875, 0.3135], ["Al", 0.0, 0.0, 0.2687], ["In", 0.25, 0.25, 0.2687], ["Al", 0.0, 0.5, 0.2687], ["In", 0.25, 0.75, 0.2687], ["Al", 0.5, 0.0, 0.2687], ["In", 0.75, 0.25, 0.2687], ["Al", 0.5, 0.5, 0.2687], ["In", 0.75, 0.75, 0.2687], ["As", 0.1142, 0.375, 0.2239], ["As", 0.3858, 0.125, 0.2239], ["As", 0.1142, 0.875, 0.2239], ["As", 0.3858, 0.625, 0.2239], ["As", 0.6142, 0.375, 0.2239], ["As", 0.8858, 0.125, 0.2239], ["As", 0.6142, 0.875, 0.2239], ["As", 0.8858, 0.625, 0.2239], ["Al", 0.0, 0.25, 0.1791], ["In", 0.25, 0.0, 0.1791], ["Al", 0.0, 0.75, 0.1791], ["In", 0.25, 0.5, 0.1791], ["Al", 0.5, 0.25, 0.1791], ["In", 0.75, 0.0, 0.1791], ["Al", 0.5, 0.75, 0.1791], ["In", 0.75, 0.5, 0.1791], ["As", 0.1142, 0.125, 0.1343], ["As", 0.3858, 0.375, 0.1343], ["As", 0.1142, 0.625, 0.1343], ["As", 0.3858, 0.875, 0.1343], ["As", 0.6142, 0.125, 0.1343], ["As", 0.8858, 0.375, 0.1343], ["As", 0.6142, 0.625, 0.1343], ["As", 0.8858, 0.875, 0.1343], ["Al", 0.0015, 0.9985, 0.0928], ["In", 0.2557, 0.2472, 0.0904], ["Al", 0.0039, 0.4946, 0.0886], ["In", 0.2516, 0.7439, 0.0888], ["Al", 0.5075, 0.0006, 0.0877], ["In", 0.7583, 0.2408, 0.0884], ["Al", 0.4976, 0.5015, 0.0891], ["In", 0.7493, 0.7476, 0.0893], ["As", 0.1289, 0.3728, 0.0431], ["As", 0.3924, 0.1319, 0.0424], ["As", 0.1067, 0.8718, 0.0491], ["As", 0.3773, 0.6161, 0.0414], ["As", 0.615, 0.3706, 0.0479], ["As", 0.8973, 0.1104, 0.0447], ["As", 0.623, 0.8751, 0.0429], ["As", 0.8812, 0.6146, 0.0448], ["Al", 0.0475, 0.2098, 0.0073], ["In", 0.2529, 0.9884, 0.0093], ["Al", 0.9907, 0.7524, 0.0038], ["In", 0.2639, 0.4793, 0.9891], ["Al", 0.4857, 0.281, 0.9994], ["In", 0.7897, 0.9623, 0.9971], ["Al", 0.4912, 0.7537, 0.002], ["In", 0.7284, 0.5062, 0.0012], ["O", 0.7608, 0.2814, 0.8853], ["Si", 0.2106, 0.3989, 0.5611], ["N", 0.2612, 0.6429, 0.793], ["O", 0.2173, 0.6889, 0.4886], ["N", 0.9786, 0.3249, 0.7375], ["N", 0.3496, 0.0299, 0.6112], ["Si", 0.4839, 0.0837, 0.6072], ["O", 0.5653, 0.9958, 0.5812], ["O", 0.8124, 0.0819, 0.8565], ["O", 0.8244, 0.2164, 0.7694], ["Si", 0.1584, 0.534, 0.7901], ["O", 0.5584, 0.6378, 0.8311], ["N", 0.1166, 0.5268, 0.8416], ["Al", 0.698, 0.4564, 0.5605], ["Al", 0.5324, 0.478, 0.7721], ["Si", 0.4476, 0.1702, 0.5233], ["O", 0.5556, 0.878, 0.8515], ["Si", 0.5331, 0.8646, 0.5683], ["Al", 0.4088, 0.334, 0.8384], ["Si", 0.9442, 0.6578, 0.7734], ["O", 0.3765, 0.8635, 0.9894], ["O", 0.9908, 0.9007, 0.6796], ["Al", 0.5404, 0.4037, 0.9317], ["Al", 0.0731, 0.6037, 0.9384], ["O", 0.7662, 0.9243, 0.6378], ["Al", 0.2627, 0.1356, 0.5805], ["Si", 0.4423, 0.4134, 0.5259], ["O", 0.2663, 0.3467, 0.8577], ["Si", 0.8023, 0.5434, 0.6442], ["Al", 0.624, 0.6302, 0.6124], ["N", 0.3512, 0.4232, 0.5673], ["Si", 0.0281, 0.4099, 0.635], ["O", 0.9604, 0.8237, 0.6076], ["Si", 0.2505, 0.7298, 0.6822], ["Al", 0.0572, 0.1403, 0.9321], ["Al", 0.0389, 0.3626, 0.9236], ["O", 0.9736, 0.6901, 0.8204], ["Si", 0.3406, 0.9382, 0.5158], ["O", 0.8851, 0.3877, 0.8145], ["N", 0.5012, 0.6032, 0.6507], ["Si", 0.0801, 0.4256, 0.7287], ["O", 0.3788, 0.391, 0.6553], ["Al", 0.0675, 0.1979, 0.5265], ["Al", 0.792, 0.1328, 0.5477], ["O", 0.4858, 0.3849, 0.8822], ["O", 0.2476, 0.8043, 0.7294], ["N", 0.1166, 0.408, 0.6771], ["O", 0.648, 0.8095, 0.7751], ["Al", 0.6784, 0.2514, 0.7755], ["Al", 0.488, 0.5426, 0.8619], ["O", 0.5436, 0.1295, 0.6486], ["O", 0.7839, 0.4887, 0.6894], ["N", 0.9271, 0.7921, 0.7539], ["Si", 0.8579, 0.1904, 0.6279], ["Al", 0.1539, 0.2454, 0.8448], ["Si", 0.2816, 0.9391, 0.6417], ["O", 0.3625, 0.8121, 0.8349], ["O", 0.4264, 0.3973, 0.971], ["O", 0.8462, 0.3855, 0.4652], ["Si", 0.3436, 0.1085, 0.8025], ["O", 0.3346, 0.079, 0.5269], ["O", 0.1012, 0.2456, 0.8958], ["O", 0.5203, 0.0328, 0.9597], ["O", 0.9131, 0.4308, 0.9119], ["Al", 0.2451, 0.9605, 0.7346], ["O", 0.18, 0.4822, 0.5227], ["O", 0.2616, 0.2451, 0.6208], ["O", 0.6964, 0.4358, 0.9373], ["O", 0.2483, 0.996, 0.6847], ["Al", 0.2459, 0.3166, 0.6687], ["Al", 0.892, 0.2018, 0.7194], ["O", 0.3745, 0.929, 0.9022], ["N", 0.4559, 0.1998, 0.5755], ["Al", 0.6421, 0.1704, 0.6841], ["N", 0.4099, 0.291, 0.4985], ["O", 0.0932, 0.6616, 0.9847], ["O", 0.5718, 0.401, 0.5425], ["Si", 0.9092, 0.9903, 0.8712], ["O", 0.4289, 0.4224, 0.7361], ["Si", 0.6089, 0.6682, 0.9381], ["O", 0.6706, 0.4092, 0.7846], ["N", 0.3859, 0.9129, 0.4689], ["Al", 0.8644, 0.7638, 0.9177], ["O", 0.8736, 0.9224, 0.4629], ["Al", 0.8674, 0.9368, 0.5999], ["O", 0.0184, 0.5663, 0.48], ["Al", 0.716, 0.805, 0.6666], ["O", 0.9339, 0.5101, 0.6318], ["O", 0.9216, 0.0645, 0.6237], ["Si", 0.2825, 0.7005, 0.8405], ["Si", 0.8722, 0.3138, 0.5116], ["O", 0.6288, 0.6474, 0.4742], ["Al", 0.4498, 0.9117, 0.9458], ["O", 0.6044, 0.6323, 0.9869], ["O", 0.893, 0.8209, 0.9707], ["O", 0.1143, 0.9782, 0.7609], ["O", 0.5345, 0.094, 0.4949], ["O", 0.5577, 0.807, 0.6848], ["Al", 0.5524, 0.7739, 0.8141], ["N", 0.2018, 0.4141, 0.7633], ["O", 0.7288, 0.7164, 0.7145], ["O", 0.9345, 0.0581, 0.7224], ["N", 0.5501, 0.7737, 0.6056], ["O", 0.7465, 0.4922, 0.8581], ["Al", 0.0791, 0.0629, 0.8051], ["O", 0.1227, 0.7286, 0.6637], ["O", 0.6409, 0.2023, 0.8226], ["O", 0.1926, 0.2653, 0.5456], ["Al", 0.5774, 0.7351, 0.7326], ["O", 0.6636, 0.6093, 0.554], ["O", 0.0136, 0.32, 0.496], ["Si", 0.429, 0.9237, 0.8578], ["O", 0.9809, 0.0376, 0.9103], ["Si", 0.9407, 0.2896, 0.7864], ["Si", 0.7816, 0.4779, 0.8097], ["Al", 0.4188, 0.513, 0.6846], ["Si", 0.0557, 0.8373, 0.6417], ["O", 0.7372, 0.0907, 0.9602], ["O", 0.734, 0.6912, 0.923], ["N", 0.7567, 0.6769, 0.637], ["Si", 0.324, 0.6959, 0.751], ["N", 0.0372, 0.2134, 0.8107], ["N", 0.1587, 0.4745, 0.9303], ["N", 0.341, 0.8047, 0.652], ["O", 0.9954, 0.9745, 0.8334], ["N", 0.3146, 0.6189, 0.7067], ["Si", 0.4753, 0.7461, 0.6482], ["O", 0.2848, 0.2554, 0.7146], ["Al", 0.9954, 0.92, 0.734], ["N", 0.8156, 0.5825, 0.7767], ["N", 0.3757, 0.2478, 0.793], ["Si", 0.3228, 0.3318, 0.7528], ["O", 0.7047, 0.4785, 0.6134], ["O", 0.9271, 0.2027, 0.5441], ["Al", 0.393, 0.3231, 0.6065], ["O", 0.1234, 0.077, 0.5607], ["O", 0.8088, 0.9815, 0.5504], ["O", 0.1663, 0.738, 0.8626], ["N", 0.049, 0.5603, 0.7554], ["O", 0.4043, 0.868, 0.5506], ["Si", 0.1403, 0.5871, 0.4975], ["O", 0.8478, 0.8758, 0.8853], ["O", 0.1351, 0.1093, 0.9783], ["O", 0.7575, 0.1945, 0.594], ["O", 0.6106, 0.2192, 0.7311], ["Al", 0.8632, 0.882, 0.5138], ["O", 0.7986, 0.7486, 0.506], ["O", 0.4336, 0.5156, 0.4929], ["Si", 0.6705, 0.7024, 0.5176], ["Si", 0.709, 0.168, 0.8631], ["O", 0.4491, 0.7467, 0.7627], ["O", 0.6128, 0.1177, 0.8935], ["O", 0.0624, 0.0672, 0.4896], ["O", 0.2168, 0.1101, 0.827], ["O", 0.2087, 0.9022, 0.5187], ["O", 0.7651, 0.2149, 0.5021], ["O", 0.1582, 0.9096, 0.6208], ["O", 0.4209, 0.0484, 0.837], ["O", 0.9994, 0.8855, 0.5326], ["O", 0.5291, 0.7818, 0.9463], ["O", 0.7578, 0.9243, 0.7102], ["O", 0.3421, 0.0249, 0.7647], ["O", 0.609, 0.8209, 0.5293], ["O", 0.5868, 0.5806, 0.7392], ["Al", 0.8512, 0.0037, 0.6776], ["Al", 0.2252, 0.4813, 0.8779], ["Si", 0.6142, 0.1187, 0.9425], ["O", 0.5354, 0.5686, 0.9146], ["N", 0.9831, 0.668, 0.9027], ["Si", 0.0512, 0.6548, 0.8577], ["Si", 0.7838, 0.4117, 0.8975], ["O", 0.8263, 0.4073, 0.5429], ["O", 0.9963, 0.2619, 0.9608], ["O", 0.9546, 0.2895, 0.6302], ["O", 0.5673, 0.2491, 0.9553], ["Al", 0.7381, 0.5717, 0.7285], ["N", 0.7958, 0.1708, 0.6753], ["Al", 0.7785, 0.825, 0.7488], ["O", 0.3365, 0.5924, 0.8697], ["O", 0.4493, 0.4614, 0.8152], ["O", 0.1154, 0.4241, 0.5956], ["Si", 0.0984, 0.9745, 0.5282]]}, "structure_after_r2scan": {"lattice_angstrom": [[11.771, 0.0, 0.0], [0.0, 11.771, 0.0], [0.0, 0.0, 32.858]], "sites_fractional": [["Al", 0.9782, 0.001, 0.4459], ["In", 0.3037, 0.2728, 0.4476], ["Al", 0.9796, 0.4231, 0.4583], ["In", 0.2731, 0.7863, 0.4427], ["Al", 0.4912, 0.0007, 0.4532], ["In", 0.7274, 0.2534, 0.4401], ["Al", 0.5092, 0.5545, 0.4555], ["In", 0.7746, 0.7574, 0.437], ["As", 0.1286, 0.3671, 0.4079], ["As", 0.3961, 0.123, 0.4007], ["As", 0.1046, 0.8785, 0.4034], ["As", 0.3919, 0.6398, 0.4018], ["As", 0.59, 0.3913, 0.406], ["As", 0.8833, 0.1375, 0.4012], ["As", 0.6168, 0.8834, 0.4059], ["As", 0.8987, 0.6107, 0.4014], ["Al", 0.0072, 0.2538, 0.358], ["In", 0.2478, 0.0007, 0.3591], ["Al", 0.9969, 0.747, 0.3579], ["In", 0.2533, 0.5053, 0.3601], ["Al", 0.5005, 0.2543, 0.3575], ["In", 0.7515, 0.0017, 0.3582], ["Al", 0.5073, 0.7583, 0.3577], ["In", 0.747, 0.5011, 0.3596], ["As", 0.1142, 0.125, 0.3135], ["As", 0.3858, 0.375, 0.3135], ["As", 0.1142, 0.625, 0.3135], ["As", 0.3858, 0.875, 0.3135], ["As", 0.6142, 0.125, 0.3135], ["As", 0.8858, 0.375, 0.3135], ["As", 0.6142, 0.625, 0.3135], ["As", 0.8858, 0.875, 0.3135], ["Al", 0.0, 0.0, 0.2687], ["In", 0.25, 0.25, 0.2687], ["Al", 0.0, 0.5, 0.2687], ["In", 0.25, 0.75, 0.2687], ["Al", 0.5, 0.0, 0.2687], ["In", 0.75, 0.25, 0.2687], ["Al", 0.5, 0.5, 0.2687], ["In", 0.75, 0.75, 0.2687], ["As", 0.1142, 0.375, 0.2239], ["As", 0.3858, 0.125, 0.2239], ["As", 0.1142, 0.875, 0.2239], ["As", 0.3858, 0.625, 0.2239], ["As", 0.6142, 0.375, 0.2239], ["As", 0.8858, 0.125, 0.2239], ["As", 0.6142, 0.875, 0.2239], ["As", 0.8858, 0.625, 0.2239], ["Al", 0.0, 0.25, 0.1791], ["In", 0.25, 0.0, 0.1791], ["Al", 0.0, 0.75, 0.1791], ["In", 0.25, 0.5, 0.1791], ["Al", 0.5, 0.25, 0.1791], ["In", 0.75, 0.0, 0.1791], ["Al", 0.5, 0.75, 0.1791], ["In", 0.75, 0.5, 0.1791], ["As", 0.1142, 0.125, 0.1343], ["As", 0.3858, 0.375, 0.1343], ["As", 0.1142, 0.625, 0.1343], ["As", 0.3858, 0.875, 0.1343], ["As", 0.6142, 0.125, 0.1343], ["As", 0.8858, 0.375, 0.1343], ["As", 0.6142, 0.625, 0.1343], ["As", 0.8858, 0.875, 0.1343], ["Al", 0.001, 0.9985, 0.0925], ["In", 0.2556, 0.2467, 0.0906], ["Al", 0.0032, 0.4946, 0.0885], ["In", 0.252, 0.7429, 0.0889], ["Al", 0.5077, 0.9991, 0.0875], ["In", 0.7575, 0.241, 0.0888], ["Al", 0.4976, 0.5005, 0.0889], ["In", 0.7491, 0.7475, 0.0891], ["As", 0.1251, 0.3698, 0.0436], ["As", 0.3896, 0.1284, 0.0428], ["As", 0.1052, 0.8692, 0.0494], ["As", 0.3738, 0.612, 0.0417], ["As", 0.6135, 0.3682, 0.0478], ["As", 0.8922, 0.1081, 0.0449], ["As", 0.6217, 0.8729, 0.0423], ["As", 0.8796, 0.6118, 0.0442], ["Al", 0.0435, 0.2061, 0.0082], ["In", 0.2502, 0.985, 0.0091], ["Al", 0.9904, 0.75, 0.0039], ["In", 0.259, 0.4753, 0.9898], ["Al", 0.4817, 0.277, 0.0003], ["In", 0.7889, 0.9594, 0.9957], ["Al", 0.4881, 0.7489, 0.0027], ["In", 0.7246, 0.5044, 0.0004], ["O", 0.7438, 0.2716, 0.8869], ["Si", 0.2003, 0.3892, 0.5624], ["N", 0.2496, 0.6343, 0.7945], ["O", 0.2099, 0.6767, 0.4878], ["N", 0.9686, 0.3126, 0.7389], ["N", 0.3418, 0.0202, 0.6124], ["Si", 0.4756, 0.0744, 0.6081], ["O", 0.5568, 0.9868, 0.5819], ["O", 0.803, 0.0733, 0.8577], ["O", 0.8146, 0.2031, 0.7707], ["Si", 0.1482, 0.5232, 0.7913], ["O", 0.5511, 0.6365, 0.8362], ["N", 0.1062, 0.5149, 0.8427], ["Al", 0.6894, 0.4492, 0.5609], ["Al", 0.5227, 0.4602, 0.7712], ["Si", 0.4405, 0.1622, 0.5245], ["O", 0.5421, 0.8721, 0.8517], ["Si", 0.525, 0.8555, 0.5692], ["Al", 0.4007, 0.3273, 0.839], ["Si", 0.934, 0.6453, 0.7746], ["O", 0.3734, 0.8576, 0.9907], ["O", 0.9831, 0.8898, 0.6803], ["Al", 0.5319, 0.3986, 0.9323], ["Al", 0.0717, 0.6012, 0.9393], ["O", 0.7571, 0.9129, 0.6384], ["Al", 0.2538, 0.1246, 0.5815], ["Si", 0.432, 0.4055, 0.5269], ["O", 0.2584, 0.3383, 0.8581], ["Si", 0.7924, 0.5332, 0.6451], ["Al", 0.6158, 0.6212, 0.6133], ["N", 0.341, 0.4136, 0.5682], ["Si", 0.0183, 0.3991, 0.6366], ["O", 0.9545, 0.8148, 0.6077], ["Si", 0.2429, 0.721, 0.6838], ["Al", 0.0492, 0.1363, 0.9333], ["Al", 0.0312, 0.3575, 0.924], ["O", 0.9606, 0.6768, 0.822], ["Si", 0.3351, 0.9306, 0.5158], ["O", 0.8732, 0.3756, 0.8156], ["N", 0.4918, 0.5926, 0.6512], ["Si", 0.0699, 0.4135, 0.7302], ["O", 0.3677, 0.3809, 0.6562], ["Al", 0.0599, 0.1878, 0.527], ["Al", 0.7857, 0.1233, 0.5487], ["O", 0.4756, 0.3791, 0.8832], ["O", 0.2402, 0.7954, 0.731], ["N", 0.1065, 0.3966, 0.6785], ["O", 0.6398, 0.8003, 0.7758], ["Al", 0.6693, 0.2382, 0.7767], ["Al", 0.4794, 0.5356, 0.8629], ["O", 0.536, 0.1189, 0.6496], ["O", 0.7712, 0.4762, 0.6899], ["N", 0.9194, 0.7791, 0.7546], ["Si", 0.8483, 0.18, 0.6295], ["Al", 0.1448, 0.2374, 0.8454], ["Si", 0.2738, 0.9296, 0.6429], ["O", 0.3429, 0.8092, 0.8371], ["O", 0.4203, 0.3925, 0.9725], ["O", 0.8383, 0.3771, 0.4655], ["Si", 0.3346, 0.1008, 0.8035], ["O", 0.3277, 0.0704, 0.5279], ["O", 0.0938, 0.2391, 0.8967], ["O", 0.517, 0.0254, 0.9625], ["O", 0.9027, 0.4176, 0.9113], ["Al", 0.2355, 0.9519, 0.7361], ["O", 0.1679, 0.4737, 0.5246], ["O", 0.2517, 0.2348, 0.6212], ["O", 0.6879, 0.4294, 0.9381], ["O", 0.2388, 0.9849, 0.686], ["Al", 0.2359, 0.3051, 0.6695], ["Al", 0.8827, 0.1896, 0.7209], ["O", 0.3671, 0.9254, 0.9042], ["N", 0.4482, 0.1911, 0.5766], ["Al", 0.632, 0.161, 0.6853], ["N", 0.4021, 0.2824, 0.4995], ["O", 0.0961, 0.663, 0.9846], ["O", 0.5621, 0.396, 0.5429], ["Si", 0.9003, 0.9839, 0.8737], ["O", 0.418, 0.4095, 0.7361], ["Si", 0.6008, 0.6613, 0.9388], ["O", 0.6613, 0.3959, 0.7849], ["N", 0.3808, 0.9068, 0.4687], ["Al", 0.8576, 0.7549, 0.919], ["O", 0.8649, 0.9171, 0.463], ["Al", 0.8595, 0.9265, 0.6013], ["O", 0.0103, 0.5557, 0.4803], ["Al", 0.7089, 0.7938, 0.6684], ["O", 0.9243, 0.4994, 0.6334], ["O", 0.9125, 0.0542, 0.6256], ["Si", 0.2708, 0.6926, 0.842], ["Si", 0.8648, 0.304, 0.5122], ["O", 0.6186, 0.6406, 0.4749], ["Al", 0.4458, 0.9062, 0.9468], ["O", 0.5962, 0.6277, 0.988], ["O", 0.8896, 0.8154, 0.9712], ["O", 0.104, 0.9682, 0.7621], ["O", 0.5276, 0.0867, 0.4959], ["O", 0.5491, 0.7955, 0.686], ["Al", 0.5469, 0.7666, 0.8153], ["N", 0.1923, 0.4036, 0.7643], ["O", 0.7185, 0.7031, 0.7159], ["O", 0.9242, 0.0459, 0.7233], ["N", 0.5401, 0.7631, 0.6061], ["O", 0.7341, 0.481, 0.8587], ["Al", 0.0699, 0.0533, 0.8065], ["O", 0.1155, 0.7191, 0.6647], ["O", 0.6299, 0.1898, 0.8236], ["O", 0.1832, 0.256, 0.546], ["Al", 0.5674, 0.7232, 0.7338], ["O", 0.6583, 0.602, 0.5544], ["O", 0.0053, 0.3087, 0.4958], ["Si", 0.4159, 0.9172, 0.8589], ["O", 0.9672, 0.0338, 0.9136], ["Si", 0.9303, 0.2777, 0.7877], ["Si", 0.7706, 0.4661, 0.8104], ["Al", 0.4084, 0.5035, 0.6849], ["Si", 0.0486, 0.8274, 0.6424], ["O", 0.732, 0.09, 0.9609], ["O", 0.7281, 0.6813, 0.9255], ["N", 0.7482, 0.667, 0.6383], ["Si", 0.3151, 0.6862, 0.7528], ["N", 0.0266, 0.203, 0.8124], ["N", 0.1518, 0.4685, 0.9314], ["N", 0.3328, 0.7949, 0.6531], ["O", 0.9893, 0.9669, 0.8368], ["N", 0.3066, 0.61, 0.7083], ["Si", 0.4667, 0.7355, 0.649], ["O", 0.2724, 0.2431, 0.7156], ["Al", 0.9861, 0.9082, 0.7347], ["N", 0.8048, 0.5709, 0.7777], ["N", 0.3679, 0.2398, 0.7936], ["Si", 0.3119, 0.3202, 0.7533], ["O", 0.6957, 0.4697, 0.6137], ["O", 0.9201, 0.1945, 0.5452], ["Al", 0.3835, 0.3135, 0.6075], ["O", 0.1158, 0.0653, 0.5608], ["O", 0.8055, 0.9721, 0.5514], ["O", 0.1536, 0.7247, 0.8647], ["N", 0.0383, 0.5476, 0.757], ["O", 0.3973, 0.8587, 0.5504], ["Si", 0.1312, 0.5778, 0.4984], ["O", 0.8391, 0.8689, 0.8876], ["O", 0.1294, 0.1047, 0.9791], ["O", 0.7496, 0.1836, 0.595], ["O", 0.6002, 0.21, 0.7321], ["Al", 0.8568, 0.8736, 0.5138], ["O", 0.7909, 0.7406, 0.5056], ["O", 0.421, 0.5058, 0.4929], ["Si", 0.6629, 0.6949, 0.5181], ["Si", 0.6974, 0.157, 0.8642], ["O", 0.4405, 0.7359, 0.7652], ["O", 0.6025, 0.1044, 0.8947], ["O", 0.0546, 0.059, 0.4899], ["O", 0.2076, 0.1025, 0.8275], ["O", 0.2029, 0.8942, 0.5171], ["O", 0.7603, 0.2031, 0.5022], ["O", 0.1508, 0.9001, 0.6216], ["O", 0.41, 0.0428, 0.8387], ["O", 0.9948, 0.8724, 0.5306], ["O", 0.5241, 0.7766, 0.9465], ["O", 0.7521, 0.9088, 0.7105], ["O", 0.3337, 0.0157, 0.766], ["O", 0.6035, 0.8138, 0.5304], ["O", 0.5762, 0.5685, 0.741], ["Al", 0.8425, 0.9926, 0.6783], ["Al", 0.2172, 0.4726, 0.8785], ["Si", 0.6072, 0.1128, 0.9436], ["O", 0.5251, 0.5615, 0.9165], ["N", 0.9728, 0.6556, 0.9045], ["Si", 0.039, 0.6415, 0.859], ["Si", 0.7729, 0.4014, 0.898], ["O", 0.8162, 0.3976, 0.5429], ["O", 0.9914, 0.2585, 0.9621], ["O", 0.9449, 0.2788, 0.6317], ["O", 0.559, 0.2428, 0.9557], ["Al", 0.7272, 0.5586, 0.7296], ["N", 0.7855, 0.1598, 0.6767], ["Al", 0.7706, 0.8108, 0.7498], ["O", 0.3271, 0.5845, 0.8706], ["O", 0.4444, 0.4549, 0.8156], ["O", 0.1053, 0.4126, 0.5971], ["Si", 0.0919, 0.964, 0.5279]]}, "definitions": "The barrier for holes is the channel's valence edge less the insulator's, and that for electrons is the insulator's conduction edge less the channel's. By our own rule, the glass's valence edge passes over one filled level for every 20 anions, which in oxides usually puts it 0.2 to 0.7 eV under the highest, and with nitrogen can put it further. Its conduction edge passes over up to as many empty levels that are spread over fewer than ten atoms.", "run_times": ["r²SCAN and HSE06 on the channel's crystal in our DFT code (8 atoms): 322 s on 16 vCPUs (Intel Xeon).", "melt, quench and vibrations of the glass with PET-MAD, 6 runs (124 atoms): 2,225 to 3,241 s each on 4 vCPUs (AMD EPYC).", "r²SCAN relaxation of the glass in our DFT code, 6 runs (124 atoms): 115 to 308 s each on 16 vCPUs (AMD EPYC, Intel Xeon).", "levels of the glass in our DFT code, once with HSE06 and twice with dielectric-dependent PBE0, 6 runs (124 atoms): 202 to 381 s each on 16 vCPUs (AMD EPYC, Intel Xeon).", "melt and quench of the insulator on the channel with PET-MAD, 10 runs (270 atoms): 601 to 1,486 s each on 16 vCPUs (AMD EPYC, Intel Xeon).", "r²SCAN relaxation of the stack in our DFT code, 10 runs (270 atoms): 194 to 520 s each on 16 vCPUs (AMD EPYC, Intel Xeon)."]}